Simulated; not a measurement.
{"formula": "Rb2Bi2(SeO3)3F2", "space_group": "Cm", "property": "barrier to an ion's migration", "of": {"ion": "F", "charge": -1, "mechanism": "interstitial", "path": "the easiest"}, "method": {"name": "HSE06 in a supercell, on paths from nudged elastic bands in the learned potential PET-MAD", "program": "The DFT code, with UPET 0.3.1 and ASE 3.30 for the paths", "known_error": "In our tests on 21 barriers of charged defects in insulators, nearly all of them vacancies, HSE06 missed the measured one by 0.16 eV on average and was too low in 17, where r²SCAN missed by 0.13 eV."}, "notes": ["The barrier is the least energy, above the lowest form of one isolated interstitial, at which the hops that were found join into an endless path. The energy to make the interstitial, its binding to other defects, and zero-point motion are left out.", "The potential's own figures and the hops' lengths come from structures that the learned potential PET-MAD relaxed and DFT didn't. The potential was trained on r²SCAN, and has no notion of charge.", "HSE06 samples the supercell's whole zone with one special k-point.", "The search follows a limited number of forms and hops, and can miss a lower path.", "Fixed settings of the search for hops, unless a run says otherwise: BFGS relaxes the defect's forms to 0.015 eV/Å or for 150 steps, whichever comes first. Each hop is first relaxed halfway along, in up to 5 of the roomiest ways past the atoms in between. Only hops that may bear on a barrier, and a few more, get a band, by one of those ways. Another way gets one only if its middle lies below that band's top, so a lower way can be missed. A band starts with 5 to 9 images between its ends, and has springs of 1 eV/Å² and the improved tangent. FIRE moves it to 0.3 eV/Å or for 25 steps, and then, with its top image climbing and looser limits for the others, to 0.04 eV/Å or for 80 steps. A band that passes a resting place is split there. A top image that hasn't settled is then moved on its own, by BFGS. A hop is given up if its ends relax to other places, if over 0.12 eV/Å is left on its top image, or if an atom jumps over 2.2 Å between images. In a larger cell BFGS relaxes each form and saddle to 0.01 eV/Å or for 110 steps, with a saddle kept from moving along its unstable mode, or along its band if none is found. It counts as lost there if its fastest atom's distance to one of its 4 nearest neighbours changes by over 0.3 Å. Any band still running 120 minutes into the search is stopped, and so is any relaxation at 180 minutes.", "Fixed settings of the denser bands in PET-MAD: up to 12 hops that still have no saddle, and may decide the easiest path or the barrier that was asked for, get such bands from two starts, and keep the lower. Those have 7 to 35 images between their ends, whatever number the run has set, and springs of 5 eV/Å². FIRE moves them whole for up to 250 steps, and only then do their top images climb, by BFGS. They are given up 220 minutes into the search, and in this potential the search's other two limits on time are 180 minutes longer than usual.", "Fixed settings of DFT's correction of a hop: it takes up to 10 quasi-Newton steps, which start from the potential's force constants and move no atom over 0.2 Å. They end once the next is predicted to change the energy by under 0.02 eV, or 0.06 after the last that is allowed, and that change is added. A saddle whose first forces reach 0.15 eV/Å (rms) is also tested by a step off it, if any step is left. HSE06 takes its own such steps after the semilocal functional's, from that one's geometry and force constants wherever it has settled the cell.", "The values leave out spin–orbit coupling.", "The remaining notes are on the crystal's structure and ground state.", "With spin–orbit coupling a gap in r²SCAN is usually too narrow, so it needn't be nearer the real one than the gap without."], "caution": "Some of these results are doubtful; see the notes after them.", "structure": {"cell": {"a": 13.189, "b": 5.971, "c": 7.719, "beta": 92.91}, "sites": [["Rb", "2a", 0, 0, 0], ["Rb", "2a", 0.4246, 0, 0.3419], ["Bi", "2a", 0.1151, 0, 0.5226], ["Bi", "2a", 0.7115, 0, 0.1821], ["Se", "2a", 0.3088, 0, 0.8973], ["Se", "2a", 0.6117, 0, 0.7498], ["Se", "2a", 0.8432, 0, 0.5623], ["O", "2a", 0.1878, 0, 0.8135], ["O", "2a", 0.5843, 0, 0.9635], ["O", "2a", 0.9415, 0, 0.4246], ["O", "4b", 0.0378, 0.2849, 0.6683], ["O", "4b", 0.2723, 0.2842, 0.4775], ["O", "4b", 0.3092, 0.2237, 0.0357], ["F", "4b", 0.0973, 0.2522, 0.2669]], "relaxed_in": "r²SCAN", "starting_structure": "a measured one from the Crystallography Open Database"}, "values": {"barrier_eV": 0.35, "path_crosses_the_crystal": "along b", "hops_calculated_in_DFT": [{"between": "form C and form D", "length_Å": 1.17, "direction": "along ⟨011⟩", "saddle_above_the_lowest_form_eV": 0.3}, {"between": "form D and form D", "atoms_move_by_Å": [1.62, 1.62, 1.47], "saddle_above_the_lowest_form_eV": 0.35}], "energy_above_the_lowest_form_eV": {"form B": 0.0, "form A": 0.04, "form C": 0.22, "form D": 0.3}, "neighbours_of_the_ion_that_moves_farthest": {"at_the_limiting_saddle": "2 Bi at 2.21 to 2.54 Å and 1 Rb at 2.63 Å", "nearest_other_atom_there": "F at 2.49 Å", "nearest_Bi_there_had_they_not_moved": "2.27 to 2.52 Å", "nearest_Bi_when_it_is_on_its_lattice_site": "2 at 2.23 to 2.48 Å"}, "by_the_learned_potential_alone": {"barrier_without_size_correction_eV": 0.45, "energies_along_the_limiting_hop_without_size_correction_eV": [0.28, 0.33, 0.41, 0.45, 0.42, 0.34, 0.29], "limiting_hop_bows_by_Å": 0.0}}, "ground_state": {"method": "r²SCAN", "program": "dft", "energy_above_hull_meV_per_atom": 0, "magnetic_order": "none"}, "notes_on_the_results": {"notes": ["The supercell has 72 atoms and repeats every 9.8 Å, with the crystal's lattice held. The interstitial is made by adding F⁻, against a uniform background charge, so no polaron goes with it. The lattice is r²SCAN's, and HSE06's own could give another barrier. The potential has no notion of charge, so its own energies may be those of another charge.", "As the potential relaxes it in this supercell, without DFT, the interstitial can rest in several forms. Form A is at (0.80, 0.00, 0.93), with 1 Bi at 2.25 Å, 1 Rb at 2.70 Å, 3 O at 2.74 to 2.95 Å and 4 Se at 2.92 to 2.96 Å (2 atoms of O have moved up to 1.1 Å). Form B, which is 0.11 eV higher, is at (0.85, 0.18, 0.15), with 1 Bi at 2.18 Å, 4 O at 2.65 to 3.07 Å, 2 Rb at 2.66 Å and 1 Se at 2.75 Å (2 atoms of O have moved up to 1.6 Å). Form C, which is 0.23 eV higher, is at (0.71, 0.46, 0.22), with 1 Bi at 2.23 Å, 1 more Bi at 2.69 Å, 4 O at 2.65 to 3.00 Å, 2 Rb at 2.87 to 3.02 Å and 2 F at 2.39 to 2.65 Å. Form D, which is 0.27 eV higher, is a pair of F atoms 2.45 Å apart, in place of one on a site of F. Form E, which is 0.52 eV higher, is at (0.76, 0.36, 0.64), with 1 Bi at 2.23 Å, 2 Se at 2.50 to 2.78 Å and 4 O at 2.55 to 2.95 Å (1 atom of O has moved 1.0 Å). Form F, which is 0.59 eV higher, is at (0.71, 0.35, 0.73), with 1 Bi at 2.24 Å, 2 Se at 2.41 to 2.60 Å and 4 O at 2.62 to 2.86 Å (1 atom of O has moved 1.5 Å). Form G, which is 0.77 eV higher, is at (0.99, 0.20, 0.69), with 1 Bi at 2.16 Å, 1 Se at 2.53 Å, 3 O at 2.60 to 2.93 Å and 1 Rb at 2.72 Å (1 atom of O has moved 1.8 Å).", "The potential's figures are counted from its own lowest form, which it puts 0.11 eV below the one that is lowest in HSE06.", "The search found no way from form B onto the endless path that is as low as the path itself, whose forms lie about 0.2 eV or more above that one. That difference is part of the barrier, which therefore suits interstitials that have had time to settle among their forms. One that is already on the path moves more easily. As the potential relaxes it, form C has equivalent places 0.5 Å apart, which the search counts as one. No saddle was sought for the step between them, so if the path needs that step, the barrier may be higher.", "The barrier isn't corrected for the strain between the defect and its periodic copies, which is often worth 0.1 eV. The potential's correction, from a cell of 288 atoms (15.6 Å), wasn't applied, since its energies shift there against each other by up to 0.21 eV, which is more than strain would explain, so the cell's size may matter more than usual. The potential's own barrier is about the same in both cells, at 0.45 and 0.40 eV.", "For comparison, r²SCAN by the DFT code puts the limiting saddle 0.24 eV above the same form of the interstitial, in the same supercell, where HSE06 has 0.35.", "On the interstitial as r²SCAN had relaxed it, HSE06 found forces of 0.39 eV/Å (rms), and took 1 step, which moved atoms by up to 0.05 Å. On the saddle as r²SCAN had relaxed it, HSE06 found forces of 0.39 eV/Å (rms), and took 1 step, which moved atoms by up to 0.07 Å.", "Of 67 candidate hops, the potential has a finished band for 55. The search dropped 6 of the 67 beforehand, for lying over about 5 eV halfway or for sliding to another resting place. With no correction for the cell's size, it has the limiting hop's top at 0.45 eV. The lowest hops that this calculation left to the potential are one from form B to form A, of 2.08 Å, with its top at 0.37 eV; one from form E to form F, of 0.98 Å, at 0.59 eV; one from form B to form B, of 3.79 Å along b, at 0.62 eV by a path that bows 2.2 Å. Those with no finished band include one from form E to form G, of 3.16 Å, whose roughly relaxed middle lies at 0.95 eV.", "In the supercell the potential has 0.45 eV for the saddle that limits its own easiest path, and on the same structures, with no atom moved, a second potential, PET-OMat, has 0.39 eV.", "The remaining notes are on the crystal's structure and ground state.", "Without spin–orbit coupling, a wide gap in r²SCAN of an oxide of Bi is typically within about 10% of the measured edge of absorption."]}, "run_times": {"this_property": ["HSE06 single point, 14 runs: from 16 s (18 atoms, 15 k-points) to 72 s (73 atoms, 1 k-point, charged cell) on 16 vCPUs (AMD EPYC), summing to 15 min.", "r²SCAN single point, 10 runs: from 7 s (18 atoms, 15 k-points) to 27 s (73 atoms, 1 k-point, charged cell) on 4 vCPUs (AMD EPYC), summing to 4.1 min.", "The learned potential PET-MAD, relaxations and nudged elastic bands for an interstitial's hops, then single points of the smaller cell in PET-OMat (73 atoms, at least 55 paths, minima and saddles relaxed again with 289 atoms): 4.5 h on 16 vCPUs (AMD EPYC).", "The learned potential PET-MAD, finite-difference Hessian to precondition DFT's steps, 6 runs (73 atoms): 76 to 87 s each on 4 vCPUs (AMD EPYC), summing to 8.2 min.", "Together these used 76 vCPU-hours."]}}